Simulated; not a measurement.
{"formula": "PbCl3F4", "space_group": "P-1", "property": "plasma frequency and Fermi velocity", "method": {"name": "r²SCAN+rVV10", "program": "The DFT code and BoltzTraP2 26.3.1", "known_error": "In our tests on 28 metals, its plasma frequencies missed the measured ones by 13% in the median and were mostly too high, most of all in the magnets Fe and FeSn, at 1.7 and 2.6 times the measured."}, "notes": ["BoltzTraP2 interpolated the bands from 925 irreducible k-points. The sums over the Fermi surface are at 300 K, without spin–orbit coupling. The plasma frequency is Drude's, unscreened. All electrons are taken to have one mean free path λ, which isn't calculated. Correlations that make electrons heavier are left out."], "caution": "Some of these results are doubtful; see the notes after them.", "values": {"plasma_frequency_eV": 0.57, "rms_fermi_velocity_1e5_m_per_s": 1.12, "resistivity_times_mean_free_path_1e-16_ohm_m2": 215, "lowest_plasma_frequency_eV": 0.34, "highest_plasma_frequency_eV": 0.7, "resistivity_times_mean_free_path_along_best_axis_1e-16_ohm_m2": 134, "resistivity_times_mean_free_path_along_worst_axis_1e-16_ohm_m2": 606}, "structure": {"cell": {"a": 4.182, "b": 6.729, "c": 12.124, "alpha": 69.48, "beta": 85.26, "gamma": 87.43}, "sites": [["Pb", "2i", 0.0362, 0.2889, 0.4432], ["Cl", "2i", 0.6299, 0.1986, 0.8727], ["Cl", "2i", 0.4471, 1.0314, 0.7854], ["Cl", "2i", 0.8858, 0.3632, 0.0435], ["F", "2i", -0.0285, 0.3547, 0.601], ["F", "2i", -0.2119, 0.0013, 0.4352], ["F", "2i", 0.1124, 0.3352, 0.2728], ["F", "2i", 0.464, 0.6313, 0.5645]], "relaxed_in": "r²SCAN+rVV10", "starting_structure": "a calculated one from the Alexandria database"}, "ground_state": {"method": "r²SCAN+rVV10", "program": "dft", "energy_above_hull_meV_per_atom": 52, "magnetic_order": "none"}, "notes_on_the_results": {"notes": ["The plasma frequency is 0.70 eV at 25° from [110], 0.60 at 4° from [1−10] and 0.34 at 10° from the normal to the ab plane, with a root mean square of 0.57. On their own k-mesh, these sums have 0.19 states per eV and atom at the Fermi level.", "The resistivity times λ is 134 × 10⁻¹⁶ Ω m² at 17° from [110], 205 at 10° from [1−10] and 606 at 7° from the normal to the ab plane, with a harmonic mean of 215.", "In this method it has few carriers, whose number rests on a slight overlap of the bands, so these figures are only rough.", "The remaining notes are on the crystal's structure and ground state.", "The crystal's relaxation moved far from the starting structure.", "The ground state's bands, in r²SCAN+rVV10, touch or overlap only slightly, and that functional can close a real gap."]}, "run_times": {"this_property": ["r²SCAN+rVV10 single point with band energies, 5 runs (16 atoms, 144 k-points): from 31 s (bands at 124 k-points) to 44 s (bands at 925 k-points) on 16 vCPUs (Intel Xeon), summing to 3.2 min.", "BoltzTraP2, band interpolation and Boltzmann transport, 3 runs (16 atoms, 6 bands): from 2 s (124 irreducible k-points) to 4 s (925 irreducible k-points) on 4 vCPUs (Intel Xeon), summing to 9 s.", "Together these used 51 vCPU-minutes."]}}